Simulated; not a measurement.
{"title": "Selective deposition: WF₆ [tungsten hexafluoride] on a layer of the inhibitor AcOH [acetic acid] on amorphous SiO₂ with 4.1 OH per nm²", "layer": {"each_molecule_binds_by": "AcOH + OH* → C₂H₃O₂* + H₂O", "molecules_in_the_full_cell": 5, "molecules_per_nm2": 3.4, "note": "The layer is taken as given here, whether or not it would form and last at a process's temperature."}, "notation": "A star marks what is bound to the surface, and an inhibitor's group is written as its formula in square brackets.", "series": [{"series": "Selective deposition: WF₆ [tungsten hexafluoride] on a layer of AcOH [acetic acid] on each surface", "what_changes": "the surface"}, {"series": "Selective deposition: each precursor on a layer of AcOH [acetic acid] on amorphous SiO₂ with 4.1 OH per nm²", "what_changes": "the precursor"}, {"series": "Selective deposition: WF₆ [tungsten hexafluoride] on a layer of each inhibitor on amorphous SiO₂ with 4.1 OH per nm²", "what_changes": "the inhibitor"}], "method": {"slab": "The slab was cut from a glass that the learned potential PET-MAD-S 1.6 quenched from the melt, and that r²SCAN+rVV10 relaxed to zero stress. Its lower part is held, and the cut bonds there are capped with H or OH. That potential chose which silanols to condense, and annealed the top, and r²SCAN+rVV10 then chose among several forms. Learned potentials proposed the layer's packing. For this record DFT relaxed all but the 34 held atoms of the slab's 126 (Si₂₉C₁₀H₂₂O₆₅), in a periodic cell of 12.05 by 12.04 Å at 91° (1.45 nm²) that is 30 Å high. Those atoms and that height are the full layer's.", "dft": "Plane-wave PAW DFT, with a cutoff of 570 eV (around which the plane waves fade out), the Γ point alone, Gaussian smearing of 0.01 eV and a dipole correction. Each gas is one molecule in a box, at the same cutoff. Structures were converged on r²SCAN+rVV10's own forces, to 0.05 eV/Å, or at worst 0.1, unless a doubt says otherwise, by our optimiser, in which a learned potential only chooses the next point. Each energy is then a single point with a search for lower electronic states, magnetic ones included. The values in HSE06-D3(BJ), optB88-vdW, rev-vdW-DF2 and ωB97M-V are such single points on r²SCAN+rVV10's structures, and not those methods' own minima or saddles.", "search": "The structures were proposed by the potential PET-MAD (PET-MAD-S 1.6, learned from r²SCAN without spin), with D3(BJ) added. For binding, the whole precursor was dropped on the layer from up to 32 starts, and the lowest were briefly annealed with the layer. A reaction's own start counts as bound too, unless the potential's way in to it has a hump that would hinder it. A lower start behind such a hump is noted, or listed as a reaction if it binds by over 1.8 eV. Each search's energies count from the lowest, in DFT, of a few forms of the layer alone, among them any lower one that it had itself made. These reactions were searched, unless a note says otherwise: the sort that is fastest on the clean face and up to two others, at the roomiest places that the layer leaves, and the likeliest of a few sorts of attack on the inhibitor. For each, the precursor was lowered into the layer from up to 32 starts, held with its bonds half made, and annealed. The lowest structures were climbed to saddles, or scanned along those bonds. Where the top was low, the precursor was also drawn back out by stages, to look for a higher point on its way in. DFT then converged the best path's top and its products, but didn't follow the path between them. A saddle has a negative curvature in DFT along the reacting bonds, and may have soft unstable motions besides. Where none was reached, the top is a structure that springs held, without the springs' energy, which can lie above or below the true saddle. Where the way in has a top too, the values are for the one whose free energy at 500 K is estimated to be higher, and each rate takes whichever is higher by its own method and temperature. A second learned potential also annealed some of the best structures, and its structure is used where DFT found that clearly lower. A lower pose or path, or another reaction altogether, may exist.", "states": "All of these are r²SCAN+rVV10's, unless a key names another method. An atom's number is its place in the cell, and a bonded neighbour is any atom within about 1.3 times the sum of the covalent radii, which at a saddle can be a mere contact. Energies count from the surface before the step, with any arriving gas far away. A slab's gap and edges are those of the whole thin slab at its k-points, surface states and underside included, so they aren't the material's own. The dipole is the whole cell's, and is positive where its positive end is on top. The room above a site is the mean distance to the inhibitors' nearest heavy atom from points 1.5, 3 and 4.5 Å above it, each counted up to 6 Å. Positions are those of the precursor and the atoms that hold it, with the vacuum along +z.", "rates": "Rates are by transition-state theory, from each named method's energies on r²SCAN+rVV10's structures, with a value for each temperature. The spread is the range of the methods' logarithms. rev-vdW-DF2 and optB88-vdW are close kin, so their agreement shows little. Gases are ideal, with their translation, rigid rotation, symmetry number and spin. Calculated vibrations are r²SCAN+rVV10's harmonic ones, of the whole molecule and of the surface's light atoms that it engages. A small imaginary one counts as real, and any under 50 cm⁻¹ is raised to that. Vibrations from the clean face are r²SCAN+rVV10's harmonic ones for the same sort of state without the inhibitor, so they leave out any entropy that crowding takes. Estimated vibrations come from a rule of ours, which turns a gas's rigid motions into soft vibrations and is fitted to calculated ones, so their prefactors are only typical ones. On 919 calculated states, most of them outside that fit, it misses the free energy's thermal part by 12% on average (about 13-fold in a rate at 280 °C), and by far more with bulky ligands, so it's shifted to match a like calculated state where there is one. Every site is taken to cover 0.2 nm², to match the calculated one, to ignore its neighbours and to trap each molecule that strikes it while it's empty. Desorption follows from that by detailed balance. “At once” marks a constant over kT/h, about 10¹³ s⁻¹, where this theory fails and no spread is given. A reaction's rate is how fast an unreacted site is converted for good, if that were its only reaction. A product can fall back until its by-product leaves, or until a further step uses it up, which is assumed to take a second. Only the time that a site spends unreacted is counted, so a rate can exceed that step's. The rate includes the wait for a molecule, so it can't exceed the collisions, and methods that all reach that limit may still differ on the barrier. Tunnelling, other conformers and a weakly bound molecule's free gliding are left out, so the spread isn't the whole error. These are single steps on an ideal face, and not rates of growth."}, "known_errors": ["This method's transition states missed our check against measurements: r²SCAN+rVV10 put 18 of 19, mostly of small molecules on silicon and metals, lower against the gas than experiments do, and was off by 0.38 eV on average (76% of their mean size, or 3.7 decades in a rate at 250 °C), and rev-vdW-DF2 by 0.30 eV (59%). A second check judged r²SCAN+rVV10's mean errors by pass marks that we fixed beforehand. Its measurements are mostly of small molecules, and its desorptions mostly of weakly bound ones, near 200 K. The 55 free-energy barriers to desorption from metals were 22% off, mostly too high, which passes, but is no better than guessing one value for all (rev-vdW-DF2 was 30% off, mostly too low, and misses). Without Au and Ag r²SCAN+rVV10's error is 32%, which would miss. The 31 on bare oxides and graphite were 18% off, which passes (rev-vdW-DF2 was 29% off, and misses). The 20 prefactors of desorption were 1.5 decades off, mostly too high, which only just passes, but is no better than guessing one value for all. The 16 free-energy barriers to a first reaction on metals were 26% off, mostly too low, which misses (rev-vdW-DF2 was 26% off, mostly too low, and misses). The 14 free-energy barriers to a layer's decomposition on metals were 51% off, mostly too high, which misses, and is no better than guessing one value for all (rev-vdW-DF2 was 50% off, and misses). The worst was four times too high, in a perfect layer that left its fragments no free site, and 3 more layers gave no value. The 10 chances that a precursor reacts at a collision were 4.2 decades off, too high in 8, which misses, and is no better than guessing one value for all (rev-vdW-DF2 was 4.0 decades off, too high in 8, and misses). About half of those references are our estimates from the dose that saturates a face, whereas the calculation is for its best site. The 12 chances that H₂ or CH₄ reacts at a collision with a metal were 1.6 decades off, too high in 12, which passes (rev-vdW-DF2 was 1.0 decades off, too high in 10, and passes). The 43 full layers' densities were 27% off, which misses. On metals the outcome was right for 42 of 43 molecules that react on heating, and 18 of 27 that leave whole, which misses. Another 5 of its slowest cases hadn't ended. No rate was checked for a precursor of Mo, Ru or Hf, on a native oxide, or for any precursor on a layer.", "The layer is one packing in a small periodic cell, on an ideal slab, and a missing molecule repeats in every cell. A real layer has a range of gaps, and boundaries and dirt, and can spread aside to make room. A co-reactant can also change it, as by hydrolysing a silane's remaining ligands. So these numbers don't say whether a real film grows. No barrier in a layer has been checked against a measurement.", "Forty cases on layers were searched again, from another seed and with twice the effort. In r²SCAN+rVV10, 76 bound states moved by 0.06 eV on average (5% of the binding), and three were lower by 0.2 to 0.9 eV. 126 reactions' tops moved by 0.15 eV (13% of their mean distance from the gas's level): 12 were lower by 0.2 to 1.3 eV, and 14 higher by 0.2 to 1.0. So the fastest rate at 250 °C moved over a hundredfold on 17 of 75 faces. Both searches share their potentials and their rules for sites, and can miss the same path.", "Outside the rates, energies are electronic ones, extrapolated to no smearing, with no zero-point, thermal or entropy terms and no spin–orbit coupling. They hold for this slab and coverage, and the slab's size wasn't varied for this case.", "These are calculated steps on ideal slabs, and no forecast of whether or where a film grows, even where the methods agree. A rule that we built on such steps called 22 of 50 published cases of selective deposition rightly (44%), where always saying “no selectivity” gets 25.", "The SiO₂ slab isn't in its lowest form. The values here count from the slab as it was prepared, unless they say otherwise."], "doubts": ["This is one patch of 1.5 nm² of one glass, whose sites differ from each other and from other patches'. It has strained small rings, and hollows about 5 Å deep."], "on_the_full_layer": {"the_layer_alone": {"room_above_the_roomiest_site_Å": 3.6, "gap_eV": {"r²SCAN+rVV10": 5.3, "HSE06-D3(BJ)": 6.63}, "band_edges_from_the_vacuum_eV": {"r²SCAN+rVV10": {"highest_filled": -6.75, "lowest_empty": -1.45}, "HSE06-D3(BJ)": {"highest_filled": -7.69, "lowest_empty": -1.06}}, "dipole_e_Å": -0.03}, "binding": {"value": {"quantity": "adsorption energy of the whole precursor, which is negative where it binds", "eV": {"r²SCAN+rVV10": -0.45, "HSE06-D3(BJ)": -0.46, "optB88-vdW": -0.51, "rev-vdW-DF2": -0.32, "ωB97M-V": -0.43}, "agreement": "The slab's 5 methods with dispersion agree on the sign, and span 0.19 eV, or 42% of r²SCAN+rVV10's value."}, "held_by": "no bond or hydrogen bond, going by distances", "shortest_distances_Å": {"its F to the face's Si": 3.24}, "height_of_its_W_above_the_undisturbed_layer's_highest_heavy_atom_Å": -0.2, "bader_charge_of_the_bound_molecule_e": -0.02}, "reactions": [{"sort": "exchange of its F with the face's O–H", "equation": "O–H* + WF₆ → O–WF₅* + HF", "outcome": "DFT converged a saddle, which in the learned potential leads from the whole precursor to the products. On the way in between the inhibitors, the potential found no hump that lay above both its own top of the reaction and a level 1.1 eV under the gas.", "values": [{"quantity": "energy of the saddle, from the layer and the gas apart", "eV": {"r²SCAN+rVV10": 1.42, "HSE06-D3(BJ)": 1.69, "optB88-vdW": 1.4, "rev-vdW-DF2": 1.64, "ωB97M-V": 1.55}, "agreement": "The slab's 5 methods with dispersion agree on the sign, and span 0.29 eV, or 20% of r²SCAN+rVV10's value."}, {"quantity": "barrier, from the bound precursor to the saddle", "eV": {"r²SCAN+rVV10": 1.88, "HSE06-D3(BJ)": 2.14, "optB88-vdW": 1.91, "rev-vdW-DF2": 1.96, "ωB97M-V": 1.98}, "agreement": "The slab's 5 methods with dispersion span 0.26 eV, or 14% of r²SCAN+rVV10's value."}, {"quantity": "that top less the same reaction's on the clean face, each from its own reactants apart, in its own cell and at its own best site, which needn't be the same one", "eV": {"r²SCAN+rVV10": 1.47, "HSE06-D3(BJ)": 1.6, "optB88-vdW": 1.29, "rev-vdW-DF2": 1.44, "ωB97M-V": 1.45}, "agreement": "The slab's 5 methods with dispersion agree on the sign, and span 0.31 eV, or 21% of r²SCAN+rVV10's value."}, {"quantity": "reaction energy with all the products on the surface, from the layer and the gas apart", "eV": {"r²SCAN+rVV10": 0.57, "HSE06-D3(BJ)": 0.73, "optB88-vdW": 0.5, "rev-vdW-DF2": 0.79, "ωB97M-V": 0.57}, "agreement": "The slab's 5 methods with dispersion agree on the sign, and span 0.29 eV, or 51% of r²SCAN+rVV10's value."}, {"quantity": "reaction energy with its last product in the gas, from the layer and the gas apart", "eV": {"r²SCAN+rVV10": 0.91, "HSE06-D3(BJ)": 0.88, "optB88-vdW": 0.76, "rev-vdW-DF2": 0.98, "ωB97M-V": 0.86}, "agreement": "The slab's 5 methods with dispersion agree on the sign, and span 0.22 eV, or 24% of r²SCAN+rVV10's value."}], "states": [{"state": "the reaction's top", "energy_eV": 1.42, "lengths_Å": {"H91–F128": 1.07, "W127–O90": 2.07, "O90–H91": 1.29, "W127–F128": 2.19}, "height_of_its_W_above_the_undisturbed_layer's_highest_heavy_atom_Å": -0.7, "bonded_neighbours_Å": {"O90": "Si72 1.65, W127 2.07", "H91": "F128 1.07", "W127": "F132 1.82, F129 1.84, F130 1.85, F133 1.86, F131 1.87, F128 2.19, O90 2.07", "F128": "H91 1.07, W127 2.19"}, "bader_charges_e": {"O90": -1.42, "H91": 0.7, "W127": 3.45, "F128": -0.7}, "gap_eV": {"r²SCAN+rVV10": 1.82, "HSE06-D3(BJ)": 3.01}, "dipole_e_Å": -0.71}, {"state": "the products on the surface", "energy_eV": 0.57, "lengths_Å": {"H91–F128": 0.95, "W127–O90": 1.86, "O90–H91": 2.77, "W127–F128": 3.78}, "height_of_its_W_above_the_undisturbed_layer's_highest_heavy_atom_Å": -0.7, "bonded_neighbours_Å": {"O90": "Si72 1.66, W127 1.86", "H91": "F128 0.95", "W127": "F132 1.82, F130 1.85, F129 1.86, F133 1.86, F131 1.87, O90 1.86", "F128": "H91 0.95"}, "bader_charges_e": {"O90": -1.31, "H91": 0.74, "W127": 3.45, "F128": -0.77}, "gap_eV": {"r²SCAN+rVV10": 2.46, "HSE06-D3(BJ)": 3.69}, "dipole_e_Å": -0.56}, {"state": "the surface without what leaves", "energy_eV": 0.91, "lengths_Å": {"W127–O90": 1.88}, "height_of_its_W_above_the_undisturbed_layer's_highest_heavy_atom_Å": -0.8, "bonded_neighbours_Å": {"O90": "Si72 1.66, W127 1.88", "W127": "F132 1.82, F130 1.84, F133 1.85, F129 1.86, F131 1.87, O90 1.88"}, "bader_charges_e": {"O90": -1.33, "W127": 3.45}, "gap_eV": {"r²SCAN+rVV10": 2.34, "HSE06-D3(BJ)": 3.57}, "dipole_e_Å": -0.57}]}, {"sort": "scission of its W–F bond", "equation": "WF₆ → WF₅* + F*", "outcome": "DFT converged a saddle, which in the learned potential leads from the whole precursor to the products. On the way in between the inhibitors, the potential found no hump that lay above both its own top of the reaction and a level 1.1 eV under the gas.", "values": [{"quantity": "energy of the saddle, from the layer and the gas apart", "eV": {"r²SCAN+rVV10": 0.61, "HSE06-D3(BJ)": 0.79, "optB88-vdW": 0.67, "rev-vdW-DF2": 0.91, "ωB97M-V": 0.63}, "agreement": "The slab's 5 methods with dispersion agree on the sign, and span 0.30 eV, or 49% of r²SCAN+rVV10's value."}, {"quantity": "barrier, from the bound precursor to the saddle", "eV": {"r²SCAN+rVV10": 1.06, "HSE06-D3(BJ)": 1.24, "optB88-vdW": 1.18, "rev-vdW-DF2": 1.23, "ωB97M-V": 1.06}, "agreement": "The slab's 5 methods with dispersion span 0.18 eV, or 17% of r²SCAN+rVV10's value."}, {"quantity": "that top less the same reaction's on the clean face, each from its own reactants apart, in its own cell and at its own best site, which needn't be the same one", "eV": {"r²SCAN+rVV10": 0.33, "HSE06-D3(BJ)": 0.35, "optB88-vdW": 0.28, "rev-vdW-DF2": 0.37, "ωB97M-V": 0.3}, "agreement": "The slab's 5 methods with dispersion agree on the sign, and span 0.09 eV, or 27% of r²SCAN+rVV10's value."}, {"quantity": "reaction energy with all the products on the surface, from the layer and the gas apart", "eV": {"r²SCAN+rVV10": -0.21, "HSE06-D3(BJ)": -0.14, "optB88-vdW": -0.22, "rev-vdW-DF2": -0.04, "ωB97M-V": -0.16}, "agreement": "The slab's 5 methods with dispersion agree on the sign, and span 0.18 eV, or 86% of r²SCAN+rVV10's value."}], "states": [{"state": "the reaction's top", "energy_eV": 0.61, "lengths_Å": {"W127–O80": 1.89, "F129–Si75": 1.61, "W127–F129": 2.53, "O80–Si75": 2.56}, "height_of_its_W_above_the_undisturbed_layer's_highest_heavy_atom_Å": -0.9, "bonded_neighbours_Å": {"Si75": "O73 1.57, O64 1.62, O89 1.63, F129 1.61", "O80": "Si79 1.63, W127 1.89", "W127": "F132 1.85, F133 1.85, F130 1.85, F128 1.86, F131 1.86, F129 2.53, O80 1.89", "F129": "Si75 1.61, W127 2.53"}, "bader_charges_e": {"Si75": 3.37, "O80": -1.37, "W127": 3.45, "F129": -0.85}, "gap_eV": {"r²SCAN+rVV10": 2.26, "HSE06-D3(BJ)": 3.48}, "dipole_e_Å": -0.37}, {"state": "the products on the surface", "energy_eV": -0.21, "lengths_Å": {"W127–O80": 1.83, "F129–Si75": 1.57, "W127–F129": 3.18, "O80–Si75": 3.38}, "height_of_its_W_above_the_undisturbed_layer's_highest_heavy_atom_Å": -0.3, "other_changes_among_the_surface's_own_bonds": "Si74–O90 formed, and O90–H91 parted", "bonded_neighbours_Å": {"Si75": "F129 1.57, O73 1.59, O64 1.62, O89 1.63", "O80": "Si79 1.65, W127 1.83", "W127": "O80 1.83, F132 1.84, F133 1.85, F131 1.85, F128 1.86, F130 1.86", "F129": "Si75 1.57"}, "bader_charges_e": {"Si75": 3.37, "O80": -1.3, "W127": 3.45, "F129": -0.87}, "gap_eV": {"r²SCAN+rVV10": 2.43, "HSE06-D3(BJ)": 3.65}, "dipole_e_Å": -0.14}], "notes_on_the_results": {"doubts": ["Bonds that the equation doesn't show have changed in the products on the surface (H91–O109 formed), and its energy includes that."]}}, {"sort": "an attack at the O that anchors the inhibitor, with a ligand going to the face's Si", "equation": "[C₂H₃O₂]* + WF₆ → F* + [C₂H₃O₂]WF₅", "outcome": "DFT converged a saddle. On the way in between the inhibitors, the potential found no hump that lay above both its own top of the reaction and a level 1.1 eV under the gas.", "doubts": ["Some of these results are doubtful; see the notes after them."], "values": [{"quantity": "energy of the saddle, from the layer and the gas apart", "eV": {"r²SCAN+rVV10": 0.84, "HSE06-D3(BJ)": 1.16, "optB88-vdW": 0.93, "rev-vdW-DF2": 1.16, "ωB97M-V": 0.9}, "agreement": "The slab's 5 methods with dispersion agree on the sign, and span 0.32 eV, or 38% of r²SCAN+rVV10's value."}, {"quantity": "barrier, from the bound precursor to the saddle", "eV": {"r²SCAN+rVV10": 1.29, "HSE06-D3(BJ)": 1.62, "optB88-vdW": 1.44, "rev-vdW-DF2": 1.48, "ωB97M-V": 1.33}, "agreement": "The slab's 5 methods with dispersion span 0.33 eV, or 26% of r²SCAN+rVV10's value."}, {"quantity": "reaction energy with all the products on the surface, from the layer and the gas apart", "eV": {"r²SCAN+rVV10": -1.08, "HSE06-D3(BJ)": -0.97, "optB88-vdW": -1.05, "rev-vdW-DF2": -0.83, "ωB97M-V": -1.01}, "agreement": "The slab's 5 methods with dispersion agree on the sign, and span 0.25 eV, or 23% of r²SCAN+rVV10's value."}, {"quantity": "reaction energy with its last product in the gas, from the layer and the gas apart", "eV": {"r²SCAN+rVV10": -0.06, "HSE06-D3(BJ)": 0.07, "optB88-vdW": 0.18, "rev-vdW-DF2": 0.05, "ωB97M-V": 0.06}, "agreement": "The slab's 5 methods with dispersion disagree on the sign, and span 0.24 eV, about a value near zero."}], "states": [{"state": "the reaction's top", "energy_eV": 0.84, "lengths_Å": {"W127–O94": 2.21, "F128–Si72": 1.92, "W127–F128": 2.07, "O94–Si72": 1.84}, "height_of_its_W_above_the_undisturbed_layer's_highest_heavy_atom_Å": -1.2, "bonded_neighbours_Å": {"Si72": "O90 1.61, O60 1.64, O70 1.65, O94 1.84, F128 1.92", "O94": "C93 1.35, Si72 1.84, W127 2.21", "W127": "F131 1.82, F129 1.87, F132 1.87, F130 1.88, F133 1.88, F128 2.07, O94 2.21, O95 2.34", "F128": "Si72 1.92, W127 2.07"}, "bader_charges_e": {"Si72": 3.35, "O94": -1.31, "W127": 3.42, "F128": -0.77}, "gap_eV": {"r²SCAN+rVV10": 2.19, "HSE06-D3(BJ)": 3.42}, "dipole_e_Å": -0.29}, {"state": "the products on the surface", "energy_eV": -1.08, "lengths_Å": {"W127–O94": 2.12, "F128–Si72": 1.59, "W127–F128": 3.96, "O94–Si72": 4.83}, "height_of_its_W_above_the_undisturbed_layer's_highest_heavy_atom_Å": -0.9, "bonded_neighbours_Å": {"Si72": "F128 1.59, O60 1.61, O90 1.61, O70 1.63", "O94": "C93 1.28, W127 2.12", "W127": "F130 1.85, F133 1.85, F131 1.85, F129 1.86, F132 1.86, O94 2.12, O95 2.12, C93 2.54", "F128": "Si72 1.59"}, "bader_charges_e": {"Si72": 3.36, "O94": -1.16, "W127": 3.4, "F128": -0.87}, "gap_eV": {"r²SCAN+rVV10": 2.38, "HSE06-D3(BJ)": 3.63}, "dipole_e_Å": -0.26}, {"state": "the surface without what leaves", "energy_eV": -0.06, "lengths_Å": {"F128–Si72": 1.58}, "bonded_neighbours_Å": {"Si72": "F128 1.58, O60 1.61, O90 1.61, O70 1.63", "F128": "Si72 1.58"}, "bader_charges_e": {"Si72": 3.36, "F128": -0.87}, "gap_eV": {"r²SCAN+rVV10": 5.36, "HSE06-D3(BJ)": 6.77}, "dipole_e_Å": 0.31}], "positions_Å": {"the reaction's top": "O60 7.93 5.92 13.08; O70 9.61 6.88 14.69; Si72 8.45 5.70 14.62; O90 9.11 4.24 14.69; C93 5.44 5.73 14.83; O94 6.71 5.54 15.22; W127 6.53 6.42 17.24; F128 8.41 5.96 16.53; F129 7.45 7.67 18.27; F130 5.54 4.83 17.31; F131 5.10 7.16 18.10; F132 7.31 5.41 18.59; F133 6.78 7.86 16.05"}, "notes_on_the_results": {"doubts": ["Its saddle wasn't followed down to the reactants and the products.", "Its saddle is so flat that the precursor's and the reacting atoms' vibrations show no unstable mode, so it may be only a shoulder."]}}], "rates": {"celsius": [250, 400, 550], "gas_pressure_Pa": 10, "log10_collisions_with_a_site_per_second": [4.1, 4.1, 4.0], "the_whole_molecule": {"vibrations": "estimated", "entropy_of_adsorption_J_per_mol_K_at_400_C_and_1_bar": -146, "desorption": {"log10_rate_constant_per_second": {"r²SCAN+rVV10": [12.5, "at once", "at once"], "rev-vdW-DF2": ["at once", "at once", "at once"], "optB88-vdW": [11.9, 12.8, "at once"], "HSE06-D3(BJ)": [12.5, "at once", "at once"], "ωB97M-V": [12.7, "at once", "at once"]}}, "log10_share_of_sites_taken_if_it_did_not_react": {"r²SCAN+rVV10": [-8.4, -9.1, -9.6], "rev-vdW-DF2": [-9.6, -10.1, -10.3], "optB88-vdW": [-7.8, -8.7, -9.2], "HSE06-D3(BJ)": [-8.3, -9.1, -9.5], "ωB97M-V": [-8.6, -9.3, -9.7], "spread": [1.8, 1.4, 1.1]}}, "reactions": [{"equation": "O–H* + WF₆ → O–WF₅* + HF", "vibrations": "from the clean face and estimated", "over_its_transition_state_from_the_bound_molecule": {"log10_prefactor_per_second_at_400_C": 10.6, "log10_rate_constant_per_second": {"r²SCAN+rVV10": [-6.5, -2.7, -0.3], "rev-vdW-DF2": [-7.4, -3.4, -0.8], "optB88-vdW": [-6.8, -2.9, -0.5], "HSE06-D3(BJ)": [-9.1, -4.7, -1.9], "ωB97M-V": [-7.5, -3.4, -0.9], "spread": [2.6, 2.0, 1.6]}}, "log10_rate_per_site_per_second_if_it_were_the_only_reaction": {"r²SCAN+rVV10": [-14.9, -11.8, -9.8], "rev-vdW-DF2": [-17.0, -13.4, -11.1], "optB88-vdW": [-14.6, -11.6, -9.7], "HSE06-D3(BJ)": [-17.4, -13.8, -11.4], "ωB97M-V": [-16.1, -12.7, -10.6], "spread": [2.8, 2.2, 1.7]}}, {"equation": "WF₆ → WF₅* + F*", "note": "By r²SCAN+rVV10 at 250 °C its product mostly falls back, so its rate rests on the assumed further step, and would be higher if that is quicker.", "vibrations": "estimated", "over_its_transition_state_from_the_bound_molecule": {"log10_prefactor_per_second_at_400_C": 10.6, "log10_rate_constant_per_second": {"r²SCAN+rVV10": [1.3, 3.4, 4.7], "rev-vdW-DF2": [-0.3, 2.1, 3.7], "optB88-vdW": [0.1, 2.5, 4.0], "HSE06-D3(BJ)": [-0.4, 2.0, 3.6], "ωB97M-V": [1.3, 3.4, 4.7], "spread": [1.7, 1.4, 1.1]}}, "log10_rate_per_site_per_second_if_it_were_the_only_reaction": {"r²SCAN+rVV10": [-11.9, -12.4, -12.8], "rev-vdW-DF2": [-13.5, -13.7, -13.8], "optB88-vdW": [-11.8, -12.3, -12.7], "HSE06-D3(BJ)": [-12.6, -12.9, -13.2], "ωB97M-V": [-12.4, -12.8, -13.1], "spread": [1.7, 1.4, 1.1]}}, {"equation": "[C₂H₃O₂]* + WF₆ → F* + [C₂H₃O₂]WF₅, where the inhibitor's group is in square brackets", "vibrations": "estimated", "over_its_transition_state_from_the_bound_molecule": {"log10_prefactor_per_second_at_400_C": 10.6, "arrhenius_activation_energy_eV_at_400_C": {"r²SCAN+rVV10": 1.2, "rev-vdW-DF2": 1.39, "optB88-vdW": 1.35, "HSE06-D3(BJ)": 1.52, "ωB97M-V": 1.24}, "log10_rate_constant_per_second": {"r²SCAN+rVV10": [-0.9, 1.7, 3.3], "rev-vdW-DF2": [-2.7, 0.2, 2.1], "optB88-vdW": [-2.4, 0.5, 2.4], "HSE06-D3(BJ)": [-4.0, -0.8, 1.3], "ωB97M-V": [-1.3, 1.4, 3.1], "spread": [3.1, 2.5, 2.0]}}, "log10_reverse_rate_constant_per_second": {"r²SCAN+rVV10": [-5.8, -1.6, 1.2], "rev-vdW-DF2": [-6.4, -2.0, 0.8], "optB88-vdW": [-6.4, -2.0, 0.8], "HSE06-D3(BJ)": [-7.8, -3.1, -0.1], "ωB97M-V": [-5.7, -1.5, 1.2], "spread": [2.1, 1.6, 1.3]}, "desorption_of_its_by_product": {"log10_prefactor_per_second_at_400_C": 20.0, "arrhenius_activation_energy_eV_at_400_C": {"r²SCAN+rVV10": 1.03, "optB88-vdW": 1.23, "HSE06-D3(BJ)": 1.05, "ωB97M-V": 1.07}, "log10_rate_constant_per_second": {"r²SCAN+rVV10": [10.1, 12.3, "at once"], "rev-vdW-DF2": [11.5, "at once", "at once"], "optB88-vdW": [8.2, 10.8, 12.5], "HSE06-D3(BJ)": [9.9, 12.2, "at once"], "ωB97M-V": [9.7, 12.0, "at once"], "spread": [3.3, null, null]}}, "log10_chance_that_a_colliding_molecule_reacts_before_it_leaves": {"r²SCAN+rVV10": [-13.4, -11.5, -10.3], "rev-vdW-DF2": [-16.5, -13.9, -12.2], "optB88-vdW": [-14.3, -12.2, -10.9], "HSE06-D3(BJ)": [-16.5, -13.9, -12.2], "ωB97M-V": [-14.0, -12.0, -10.7], "spread": [3.1, 2.4, 1.9]}, "log10_rate_per_site_per_second_if_it_were_the_only_reaction": {"r²SCAN+rVV10": [-9.2, -7.4, -6.2], "rev-vdW-DF2": [-12.3, -9.8, -8.2], "optB88-vdW": [-10.2, -8.1, -6.8], "HSE06-D3(BJ)": [-12.3, -9.8, -8.2], "ωB97M-V": [-9.9, -7.9, -6.6], "spread": [3.1, 2.4, 2.0]}}]}}, "on_the_layer_with_one_molecule_missing": {"the_layer_alone": {"room_above_the_roomiest_site_Å": 5.2, "gap_eV": {"r²SCAN+rVV10": 5.16, "HSE06-D3(BJ)": 6.57}, "band_edges_from_the_vacuum_eV": {"r²SCAN+rVV10": {"highest_filled": -7.01, "lowest_empty": -1.85}, "HSE06-D3(BJ)": {"highest_filled": -7.96, "lowest_empty": -1.38}}, "dipole_e_Å": -0.27}, "binding": {"value": {"quantity": "adsorption energy of the whole precursor, which is negative where it binds", "eV": {"r²SCAN+rVV10": -0.4, "HSE06-D3(BJ)": -0.42, "optB88-vdW": -0.52, "rev-vdW-DF2": -0.25, "ωB97M-V": -0.38}, "agreement": "The slab's 5 methods with dispersion agree on the sign, and span 0.27 eV, or 68% of r²SCAN+rVV10's value."}, "held_by": "no bond or hydrogen bond, going by distances", "shortest_distances_Å": {"its F to the face's Si": 3.1}, "height_of_its_W_above_the_undisturbed_layer's_highest_heavy_atom_Å": -2.0, "bader_charge_of_the_bound_molecule_e": -0.04}, "reactions": [{"sort": "exchange of its F with the face's O–H", "equation": "O–H* + WF₆ → O–WF₅* + HF", "outcome": "DFT converged a saddle, which in the learned potential leads from the whole precursor to the products. On the way in between the inhibitors, the potential found no hump that lay above both its own top of the reaction and a level 1.1 eV under the gas.", "values": [{"quantity": "energy of the saddle, from the layer and the gas apart", "eV": {"r²SCAN+rVV10": 0.39, "HSE06-D3(BJ)": 0.54, "optB88-vdW": 0.44, "rev-vdW-DF2": 0.62, "ωB97M-V": 0.51}, "agreement": "The slab's 5 methods with dispersion agree on the sign, and span 0.23 eV, or 59% of r²SCAN+rVV10's value."}, {"quantity": "barrier, from the bound precursor to the saddle", "eV": {"r²SCAN+rVV10": 0.8, "HSE06-D3(BJ)": 0.96, "optB88-vdW": 0.96, "rev-vdW-DF2": 0.87, "ωB97M-V": 0.89}, "agreement": "The slab's 5 methods with dispersion span 0.16 eV, or 20% of r²SCAN+rVV10's value."}, {"quantity": "that top less the same reaction's on the clean face, each from its own reactants apart, in its own cell and at its own best site, which needn't be the same one", "eV": {"r²SCAN+rVV10": 0.44, "HSE06-D3(BJ)": 0.45, "optB88-vdW": 0.33, "rev-vdW-DF2": 0.42, "ωB97M-V": 0.41}, "agreement": "The slab's 5 methods with dispersion agree on the sign, and span 0.12 eV, or 27% of r²SCAN+rVV10's value."}, {"quantity": "reaction energy with all the products on the surface, from the layer and the gas apart", "eV": {"r²SCAN+rVV10": -0.48, "HSE06-D3(BJ)": -0.61, "optB88-vdW": -0.56, "rev-vdW-DF2": -0.38, "ωB97M-V": -0.47}, "agreement": "The slab's 5 methods with dispersion agree on the sign, and span 0.23 eV, or 48% of r²SCAN+rVV10's value."}, {"quantity": "reaction energy with its last product in the gas, from the layer and the gas apart", "eV": {"r²SCAN+rVV10": -0.02, "HSE06-D3(BJ)": -0.2, "optB88-vdW": -0.12, "rev-vdW-DF2": 0.03, "ωB97M-V": -0.06}, "agreement": "The slab's 5 methods with dispersion lie on both sides of zero, and span 0.23 eV."}], "states": [{"state": "the reaction's top", "energy_eV": 0.39, "lengths_Å": {"H91–F124": 1.07, "W122–O90": 2.03, "O90–H91": 1.32, "W122–F124": 2.17}, "height_of_its_W_above_the_undisturbed_layer's_highest_heavy_atom_Å": -1.6, "bonded_neighbours_Å": {"O90": "Si71 1.65, W122 2.03", "H91": "F124 1.07", "W122": "F127 1.84, F126 1.84, F123 1.84, F125 1.85, F128 1.88, F124 2.17, O90 2.03", "F124": "H91 1.07, W122 2.17"}, "bader_charges_e": {"O90": -1.41, "H91": 0.71, "W122": 3.45, "F124": -0.69}, "gap_eV": {"r²SCAN+rVV10": 1.92, "HSE06-D3(BJ)": 3.17}, "dipole_e_Å": -0.38}, {"state": "the products on the surface", "energy_eV": -0.48, "lengths_Å": {"H91–F124": 0.95, "W122–O90": 1.85, "O90–H91": 3.6, "W122–F124": 4.03}, "height_of_its_W_above_the_undisturbed_layer's_highest_heavy_atom_Å": -1.5, "bonded_neighbours_Å": {"O90": "Si71 1.64, W122 1.85", "H91": "F124 0.95", "W122": "F127 1.84, F126 1.84, F125 1.85, F128 1.86, F123 1.86, O90 1.85", "F124": "H91 0.95"}, "bader_charges_e": {"O90": -1.33, "H91": 0.73, "W122": 3.46, "F124": -0.77}, "gap_eV": {"r²SCAN+rVV10": 2.41, "HSE06-D3(BJ)": 3.65}, "dipole_e_Å": -0.78}, {"state": "the surface without what leaves", "energy_eV": -0.02, "lengths_Å": {"W122–O90": 1.84}, "height_of_its_W_above_the_undisturbed_layer's_highest_heavy_atom_Å": -1.4, "bonded_neighbours_Å": {"O90": "Si71 1.65, W122 1.84", "W122": "O90 1.84, F125 1.84, F126 1.85, F123 1.85, F127 1.85, F128 1.86"}, "bader_charges_e": {"O90": -1.32, "W122": 3.46}, "gap_eV": {"r²SCAN+rVV10": 2.25, "HSE06-D3(BJ)": 3.49}, "dipole_e_Å": -0.49}], "positions_Å": {"the reaction's top": "Si71 10.23 0.71 14.44; O90 10.96 0.86 15.91; H91 10.61 1.34 17.08; W122 12.71 0.46 16.84; F123 14.44 -0.19 16.78; F124 11.13 1.35 18.02; F125 13.31 0.73 18.57; F126 11.95 -1.14 17.33; F127 13.16 2.19 16.43; F128 12.96 -0.09 15.06"}}, {"sort": "scission of its W–F bond", "equation": "WF₆ → WF₅* + F*", "outcome": "DFT converged a saddle, which in the learned potential leads from the whole precursor to the products. On the way in between the inhibitors, the potential found no hump that lay above both its own top of the reaction and a level 1.1 eV under the gas.", "values": [{"quantity": "energy of the saddle, from the layer and the gas apart", "eV": {"r²SCAN+rVV10": 0.86, "HSE06-D3(BJ)": 1.05, "optB88-vdW": 0.87, "rev-vdW-DF2": 1.03, "ωB97M-V": 0.9}, "agreement": "The slab's 5 methods with dispersion agree on the sign, and span 0.19 eV, or 22% of r²SCAN+rVV10's value."}, {"quantity": "barrier, from the bound precursor to the saddle", "eV": {"r²SCAN+rVV10": 1.27, "HSE06-D3(BJ)": 1.47, "optB88-vdW": 1.39, "rev-vdW-DF2": 1.28, "ωB97M-V": 1.28}, "agreement": "The slab's 5 methods with dispersion span 0.20 eV, or 16% of r²SCAN+rVV10's value."}, {"quantity": "that top less the same reaction's on the clean face, each from its own reactants apart, in its own cell and at its own best site, which needn't be the same one", "eV": {"r²SCAN+rVV10": 0.58, "HSE06-D3(BJ)": 0.61, "optB88-vdW": 0.48, "rev-vdW-DF2": 0.49, "ωB97M-V": 0.57}, "agreement": "The slab's 5 methods with dispersion agree on the sign, and span 0.13 eV, or 22% of r²SCAN+rVV10's value."}, {"quantity": "reaction energy with all the products on the surface, from the layer and the gas apart", "eV": {"r²SCAN+rVV10": -0.14, "HSE06-D3(BJ)": -0.14, "optB88-vdW": -0.16, "rev-vdW-DF2": 0.02, "ωB97M-V": -0.15}, "agreement": "The slab's 5 methods with dispersion lie on both sides of zero, and span 0.18 eV, or 129% of r²SCAN+rVV10's value."}], "states": [{"state": "the reaction's top", "energy_eV": 0.86, "lengths_Å": {"W122–O80": 1.93, "F123–Si79": 1.66, "W122–F123": 2.53, "O80–Si79": 2.26}, "height_of_its_W_above_the_undisturbed_layer's_highest_heavy_atom_Å": -0.9, "other_changes_among_the_surface's_own_bonds": "Si79–C109 and Si79–O111 formed", "bonded_neighbours_Å": {"Si79": "O70 1.64, O68 1.67, O110 1.78, O111 1.99, O80 2.26, F123 1.66, C109 2.27", "O80": "Si75 1.66, Si79 2.26, W122 1.93", "W122": "F127 1.84, F128 1.84, F124 1.84, F126 1.86, F125 1.86, F123 2.53, O80 1.93", "F123": "Si79 1.66, W122 2.53"}, "bader_charges_e": {"Si79": 3.33, "O80": -1.41, "W122": 3.46, "F123": -0.84}, "gap_eV": {"r²SCAN+rVV10": 2.18, "HSE06-D3(BJ)": 3.37}, "dipole_e_Å": -0.44}, {"state": "the products on the surface", "energy_eV": -0.14, "lengths_Å": {"W122–O80": 1.82, "F123–Si79": 1.58, "W122–F123": 3.29, "O80–Si79": 3.78}, "height_of_its_W_above_the_undisturbed_layer's_highest_heavy_atom_Å": -0.3, "bonded_neighbours_Å": {"Si79": "F123 1.58, O70 1.60, O68 1.61, O110 1.65", "O80": "Si75 1.66, W122 1.82", "W122": "O80 1.82, F125 1.85, F127 1.85, F126 1.85, F124 1.86, F128 1.86", "F123": "Si79 1.58"}, "bader_charges_e": {"Si79": 3.35, "O80": -1.28, "W122": 3.46, "F123": -0.87}, "gap_eV": {"r²SCAN+rVV10": 2.65, "HSE06-D3(BJ)": 3.87}, "dipole_e_Å": -0.46}]}, {"sort": "an attack at the O that anchors the inhibitor, with a ligand going to the face's Si", "equation": "[C₂H₃O₂]* + WF₆ → F* + [C₂H₃O₂]WF₅", "outcome": "DFT converged a saddle. On the way in between the inhibitors, the potential found no hump that lay above both its own top of the reaction and a level 1.1 eV under the gas.", "doubts": ["Some of these results are doubtful; see the notes after them."], "values": [{"quantity": "energy of the saddle, from the layer and the gas apart", "eV": {"r²SCAN+rVV10": 0.17, "HSE06-D3(BJ)": 0.47, "optB88-vdW": 0.29, "rev-vdW-DF2": 0.52, "ωB97M-V": 0.26}, "agreement": "The slab's 5 methods with dispersion agree on the sign, and span 0.35 eV, or 206% of r²SCAN+rVV10's value."}, {"quantity": "barrier, from the bound precursor to the saddle", "eV": {"r²SCAN+rVV10": 0.57, "HSE06-D3(BJ)": 0.89, "optB88-vdW": 0.82, "rev-vdW-DF2": 0.76, "ωB97M-V": 0.64}, "agreement": "The slab's 5 methods with dispersion span 0.32 eV, or 56% of r²SCAN+rVV10's value."}, {"quantity": "reaction energy with all the products on the surface, from the layer and the gas apart", "eV": {"r²SCAN+rVV10": -1.03, "HSE06-D3(BJ)": -0.9, "optB88-vdW": -0.99, "rev-vdW-DF2": -0.77, "ωB97M-V": -0.96}, "agreement": "The slab's 5 methods with dispersion agree on the sign, and span 0.26 eV, or 25% of r²SCAN+rVV10's value."}, {"quantity": "reaction energy with its last product in the gas, from the layer and the gas apart", "eV": {"r²SCAN+rVV10": -0.07, "HSE06-D3(BJ)": 0.07, "optB88-vdW": 0.16, "rev-vdW-DF2": 0.04, "ωB97M-V": 0.04}, "agreement": "The slab's 5 methods with dispersion disagree on the sign, and span 0.23 eV, about a value near zero."}], "states": [{"state": "the reaction's top", "energy_eV": 0.17, "lengths_Å": {"W122–O96": 2.05, "F123–Si72": 2.0, "W122–F123": 2.06, "O96–Si72": 2.8}, "height_of_its_W_above_the_undisturbed_layer's_highest_heavy_atom_Å": -1.8, "bonded_neighbours_Å": {"Si72": "O92 1.63, O70 1.63, O60 1.63, F126 1.72, F123 2.00", "O96": "C95 1.30, W122 2.05", "W122": "F125 1.84, F124 1.84, F127 1.84, F128 1.85, F123 2.06, F126 2.21, O96 2.05, O97 2.20, C95 2.56", "F123": "Si72 2.00, W122 2.06"}, "bader_charges_e": {"Si72": 3.35, "O96": -1.16, "W122": 3.39, "F123": -0.74}, "gap_eV": {"r²SCAN+rVV10": 2.11, "HSE06-D3(BJ)": 3.35}, "dipole_e_Å": -0.15}, {"state": "the products on the surface", "energy_eV": -1.03, "lengths_Å": {"W122–O96": 2.12, "F123–Si72": 1.58, "W122–F123": 3.93, "O96–Si72": 4.24}, "height_of_its_W_above_the_undisturbed_layer's_highest_heavy_atom_Å": -0.9, "bonded_neighbours_Å": {"Si72": "F123 1.58, O60 1.61, O92 1.61, O70 1.63", "O96": "C95 1.28, W122 2.12", "W122": "F125 1.85, F128 1.85, F124 1.85, F126 1.85, F127 1.86, O96 2.12, O97 2.13, C95 2.54", "F123": "Si72 1.58"}, "bader_charges_e": {"Si72": 3.36, "O96": -1.16, "W122": 3.4, "F123": -0.87}, "gap_eV": {"r²SCAN+rVV10": 2.45, "HSE06-D3(BJ)": 3.69}, "dipole_e_Å": -0.46}, {"state": "the surface without what leaves", "energy_eV": -0.07, "lengths_Å": {"F123–Si72": 1.58}, "bonded_neighbours_Å": {"Si72": "F123 1.58, O60 1.60, O92 1.61, O70 1.63", "F123": "Si72 1.58"}, "bader_charges_e": {"Si72": 3.36, "F123": -0.87}, "gap_eV": {"r²SCAN+rVV10": 5.16, "HSE06-D3(BJ)": 6.55}, "dipole_e_Å": 0.01}], "notes_on_the_results": {"doubts": ["Its saddle wasn't followed down to the reactants and the products."]}}], "rates": {"celsius": [250, 400, 550], "gas_pressure_Pa": 10, "log10_collisions_with_a_site_per_second": [4.1, 4.1, 4.0], "the_whole_molecule": {"vibrations": "estimated", "entropy_of_adsorption_J_per_mol_K_at_400_C_and_1_bar": -146, "desorption": {"log10_rate_constant_per_second": {"r²SCAN+rVV10": [13.0, "at once", "at once"], "rev-vdW-DF2": ["at once", "at once", "at once"], "optB88-vdW": [11.8, 12.6, 13.1], "HSE06-D3(BJ)": [12.8, "at once", "at once"], "ωB97M-V": ["at once", "at once", "at once"]}}, "log10_share_of_sites_taken_if_it_did_not_react": {"r²SCAN+rVV10": [-8.8, -9.5, -9.9], "rev-vdW-DF2": [-10.4, -10.7, -10.8], "optB88-vdW": [-7.7, -8.6, -9.1], "HSE06-D3(BJ)": [-8.7, -9.3, -9.7], "ωB97M-V": [-9.0, -9.6, -10.0], "spread": [2.7, 2.1, 1.7]}}, "reactions": [{"equation": "O–H* + WF₆ → O–WF₅* + HF", "vibrations": "calculated and from the clean face and estimated", "over_its_transition_state_from_the_bound_molecule": {"log10_prefactor_per_second_at_400_C": 11.9, "arrhenius_activation_energy_eV_at_400_C": {"r²SCAN+rVV10": 0.7, "rev-vdW-DF2": 0.78, "optB88-vdW": 0.87, "HSE06-D3(BJ)": 0.87, "ωB97M-V": 0.8}, "log10_rate_constant_per_second": {"r²SCAN+rVV10": [5.1, 6.6, 7.6], "rev-vdW-DF2": [4.4, 6.1, 7.2], "optB88-vdW": [3.5, 5.4, 6.6], "HSE06-D3(BJ)": [3.5, 5.4, 6.6], "ωB97M-V": [4.2, 5.9, 7.0], "spread": [1.6, 1.2, 1.0]}}, "log10_reverse_rate_constant_per_second": {"r²SCAN+rVV10": [4.3, 6.0, 7.1], "rev-vdW-DF2": [3.1, 5.1, 6.4], "optB88-vdW": [3.1, 5.1, 6.4], "HSE06-D3(BJ)": [1.6, 4.0, 5.4], "ωB97M-V": [3.3, 5.3, 6.5], "spread": [2.7, 2.0, 1.7]}, "desorption_of_its_by_product": {"log10_prefactor_per_second_at_400_C": 15.9, "arrhenius_activation_energy_eV_at_400_C": {"r²SCAN+rVV10": 0.36}, "log10_rate_constant_per_second": {"r²SCAN+rVV10": [12.3, 13.1, "at once"], "rev-vdW-DF2": [12.8, "at once", "at once"], "optB88-vdW": [12.5, "at once", "at once"], "HSE06-D3(BJ)": [12.8, "at once", "at once"], "ωB97M-V": [12.9, "at once", "at once"], "spread": [0.6, null, null]}}, "log10_chance_that_a_colliding_molecule_reacts_before_it_leaves": {"r²SCAN+rVV10": [-7.8, -6.9, -6.3], "rev-vdW-DF2": [-10.0, -8.6, -7.7], "optB88-vdW": [-8.2, -7.2, -6.5], "HSE06-D3(BJ)": [-9.3, -8.0, -7.2], "ωB97M-V": [-8.9, -7.8, -7.0], "spread": [2.2, 1.7, 1.4]}, "log10_rate_per_site_per_second_if_it_were_the_only_reaction": {"r²SCAN+rVV10": [-3.7, -2.8, -2.2], "rev-vdW-DF2": [-5.9, -4.5, -3.6], "optB88-vdW": [-4.1, -3.2, -2.5], "HSE06-D3(BJ)": [-5.1, -4.0, -3.2], "ωB97M-V": [-4.8, -3.7, -3.0], "spread": [2.2, 1.7, 1.4]}}, {"equation": "WF₆ → WF₅* + F*", "note": "By r²SCAN+rVV10 at 250 °C its product mostly falls back, so its rate rests on the assumed further step, and would be higher if that is quicker.", "vibrations": "estimated", "over_its_transition_state_from_the_bound_molecule": {"log10_prefactor_per_second_at_400_C": 10.6, "log10_rate_constant_per_second": {"r²SCAN+rVV10": [-0.7, 1.9, 3.5], "rev-vdW-DF2": [-0.8, 1.8, 3.4], "optB88-vdW": [-1.9, 0.9, 2.7], "HSE06-D3(BJ)": [-2.6, 0.3, 2.2], "ωB97M-V": [-0.8, 1.7, 3.4], "spread": [1.9, 1.6, 1.3]}}, "log10_rate_per_site_per_second_if_it_were_the_only_reaction": {"r²SCAN+rVV10": [-12.5, -12.9, -13.2], "rev-vdW-DF2": [-14.1, -14.1, -14.1], "optB88-vdW": [-12.4, -12.8, -13.1], "HSE06-D3(BJ)": [-12.6, -12.9, -13.2], "ωB97M-V": [-12.5, -12.9, -13.1], "spread": [1.7, 1.3, 1.0]}}, {"equation": "[C₂H₃O₂]* + WF₆ → F* + [C₂H₃O₂]WF₅, where the inhibitor's group is in square brackets", "vibrations": "calculated and estimated", "over_its_transition_state_from_the_bound_molecule": {"log10_prefactor_per_second_at_400_C": 9.6, "log10_rate_constant_per_second": {"r²SCAN+rVV10": [4.1, 5.3, 6.1], "rev-vdW-DF2": [2.2, 3.9, 4.9], "optB88-vdW": [1.7, 3.4, 4.6], "HSE06-D3(BJ)": [1.0, 2.9, 4.1], "ωB97M-V": [3.4, 4.8, 5.6], "spread": [3.1, 2.4, 2.0]}}, "log10_rate_per_site_per_second_if_it_were_the_only_reaction": {"r²SCAN+rVV10": [-4.8, -4.2, -3.8], "rev-vdW-DF2": [-8.1, -6.8, -5.9], "optB88-vdW": [-6.0, -5.1, -4.6], "HSE06-D3(BJ)": [-7.7, -6.5, -5.6], "ωB97M-V": [-5.7, -4.9, -4.3], "spread": [3.3, 2.6, 2.1]}}]}}, "run_times": ["annealing of the layer with the learned potential PET-MAD and D3(BJ), 2 runs (121 to 126 atoms): 353 to 488 s each on 16 vCPUs (AMD EPYC).", "search for the precursor's poses on the layer with the learned potential PET-MAD and D3(BJ), 2 runs (128 to 133 atoms): 848 to 1,040 s each on 16 vCPUs (AMD EPYC).", "search for the precursor's reaction in the layer with the learned potential PET-MAD and D3(BJ), 6 runs (128 to 133 atoms): 2,037 to 2,878 s each on 16 vCPUs (AMD EPYC, Intel Xeon).", "r²SCAN+rVV10 relaxation of a molecule in the DFT code, with the learned potential PET-MAD choosing the steps, 4 runs (2 to 13 atoms): 23 to 164 s each on 8 vCPUs (AMD EPYC, Intel Xeon).", "r²SCAN+rVV10 single point of a molecule in the DFT code, with a search for lower electronic states, 4 runs (2 to 13 atoms): 26 to 169 s each on 8 vCPUs (AMD EPYC, Intel Xeon).", "r²SCAN+rVV10 relaxation, with the learned potential PET-MAD choosing the steps, 27 runs (115 to 133 atoms): 33 to 612 s each on 16 vCPUs (AMD EPYC, Intel Xeon).", "anneals by molecular dynamics, and relaxations with a learned potential, and not DFT, 10 runs (128 to 133 atoms): 57 to 134 s each on one shared H100.", "r²SCAN+rVV10 single point, with a search for lower electronic states, 21 runs (115 to 133 atoms): 49 to 270 s each on 16 vCPUs (AMD EPYC, Intel Xeon).", "r²SCAN+rVV10 search for a saddle in the DFT code, with the learned potential PET-MAD choosing the steps, 8 runs (128 to 133 atoms): 78 to 331 s each on 16 vCPUs (AMD EPYC, Intel Xeon).", "rev-vdW-DF2 single point, with a search for lower electronic states, 3 runs (121 to 126 atoms): 56 to 96 s each on 16 vCPUs (AMD EPYC, Intel Xeon).", "optB88-vdW single point, with a search for lower electronic states, 3 runs (121 to 126 atoms): 55 to 83 s each on 16 vCPUs (AMD EPYC).", "HSE06-D3(BJ) single point, with a search for lower electronic states, 2 runs (121 to 126 atoms): 17 to 18 s each on one H200.", "ωB97M-V single point, with a search for lower electronic states, 3 runs (121 to 126 atoms): 437 to 1,521 s each on 16 vCPUs (AMD EPYC, Intel Xeon).", "rev-vdW-DF2 single point of a molecule in the DFT code, with a search for lower electronic states, 4 runs (2 to 13 atoms): 18 to 67 s each on 8 vCPUs (AMD EPYC, Intel Xeon).", "optB88-vdW single point of a molecule in the DFT code, with a search for lower electronic states, 4 runs (2 to 13 atoms): 21 to 61 s each on 8 vCPUs (AMD EPYC, Intel Xeon).", "HSE06-D3(BJ) single point of a molecule in the DFT code, with a search for lower electronic states (7 atoms): 13 s on one H200.", "ωB97M-V single point of a molecule in the DFT code, with a search for lower electronic states (7 atoms): 12 s on one H200.", "HSE06-D3(BJ) single point of a molecule in the DFT code, with a search for lower electronic states (2 atoms): 21 s on 8 vCPUs (AMD EPYC).", "ωB97M-V single point of a molecule in the DFT code, with a search for lower electronic states (2 atoms): 140 s on 8 vCPUs (Intel Xeon).", "HSE06-D3(BJ) single point of a molecule in the DFT code, with a search for lower electronic states, 2 runs (13 atoms): 31 to 49 s each on 16 vCPUs (AMD EPYC, Intel Xeon).", "ωB97M-V single point of a molecule in the DFT code, with a search for lower electronic states, 2 runs (13 atoms): 113 to 148 s each on 16 vCPUs (AMD EPYC, Intel Xeon).", "rev-vdW-DF2 single points on 9 structures in the DFT code, with a search for lower electronic states, 2 runs (128 to 133 atoms): 352 to 1,902 s each on 16 vCPUs (AMD EPYC, Intel Xeon).", "optB88-vdW single points on 9 structures in the DFT code, with a search for lower electronic states, 2 runs (128 to 133 atoms): 401 to 806 s each on 16 vCPUs (AMD EPYC, Intel Xeon).", "HSE06-D3(BJ) single points on 9 structures in the DFT code, with a search for lower electronic states, 2 runs (128 to 133 atoms): 1,512 to 2,354 s each on 16 vCPUs (AMD EPYC, Intel Xeon).", "ωB97M-V single points on 9 structures in the DFT code, with a search for lower electronic states, 2 runs (128 to 133 atoms): 5,443 to 7,795 s each on 16 vCPUs (AMD EPYC, Intel Xeon).", "r²SCAN+rVV10 force constants by finite differences in the DFT code, 6 runs (121 to 133 atoms): 162 to 1,905 s each on 16 vCPUs (AMD EPYC, Intel Xeon).", "r²SCAN+rVV10 force constants by finite differences in the DFT code (7 atoms): 205 s on 8 vCPUs (AMD EPYC).", "HSE06-D3(BJ) single point, with a search for lower electronic states (121 atoms): 331 s on 16 vCPUs (AMD EPYC)."]}